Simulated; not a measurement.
{"material": "amorphous Al₀.₈Sm₀.₂O₁.₀₉N₀.₂₇ on GaN", "family": "amorphous insulators on GaN and silicon carbide", "design": {"channel": "GaN", "host": "Al", "guest": "Sm", "share": 0.2, "nitrogen": 0.2}, "what": "one periodic stack of amorphous Al₀.₈Sm₀.₂O₁.₀₉N₀.₂₇ and GaN(0001), with two interfaces", "formula": "Al44Ga120Sm11H18N137O66", "method": "Quenched from the melt with the learned potential PET-MAD, and partly relaxed in r²SCAN (our DFT code) with the channel's inner planes held. The barriers use this stack's line-up, HSE06 edges for the channel, and dielectric-dependent PBE0 edges for the vibrating glass. The channel is two mirrored halves, whose backs are capped with hydrogen and face each other across a gap.", "check_against_measurements": {"summary": "Barriers for holes were compared with 18 photoemission values from three groups, mostly of simple oxides on GaN. A change of insulator within one group's values was 0.63 eV off, against 1.03 eV for predicting no change, but among the metal oxides alone it was hardly better than predicting no change. Barriers for electrons failed the same check (1.6 eV off, no better than no change), and oxynitrides, the interface's own dipole and the other properties are unchecked.", "properties": {"barrier for holes": {"bar": "missed, with an error in a change of 0.63 eV, where 0.5 was allowed and predicting no change gives 1.03", "least_change_taken_as_resolved": "0.65 eV"}}, "failed": {"barrier for electrons": "an error in a change of 1.63 eV, against a bar of 0.50 and 1.60 for predicting no change"}}, "known_limit": "Against 12 measured cases on GaN and SiC, ten of this method's conduction edges were within about 0.8 eV, as often high as low. MgO's was about 3 eV too low, and that of an oxide of Al and Ti 1.5 eV too high. So a change in the barrier for electrons between insulators was no better than predicting none. Where our DFT code holds a lanthanide's 4f shell in the core, it uses pslibrary's PAW files with an added f projector. That projector was set by agreement with VASP, so a repeat in VASP isn't wholly independent.", "caveats": ["The learned potential treated Sm as Y. DFT has Sm with its 4f shell in the core, so the edges leave out any 4f levels.", "By our own rule, a cell is partly crystallised if its cations' strongest Bragg peak is over half a perfect crystal's. Glassy ones have 0.15 to 0.4 of it, and some lie between.", "The hybrid's gaps of these glasses can miss those of real films by about 2 eV either way. Silica's is 9.9 eV against a measured 8.9 (Afanas'ev and Stesmans, 2000), and MgO's barriers on GaN are 2.3 eV for holes and 0.1 for electrons, against a measured 1.2 and 2.8 (Supardan and colleagues, 2019)."], "against_photoemission": "This very pair wasn't compared. In the check's Al₂O₃ on GaN, the insulator's conduction edge over the channel's valence edge is 0.13 eV above the median of 3 series of measurements (whose values span 0.8 eV), and the barrier for holes is within 0.1 eV of the median of 2 series of measurements (whose values span 0.8 eV). Nitrogen moves the valence edge, and this design may miss by another amount.", "quench_ps": 13.8, "partly_crystallised": false, "strongest_bragg_peak_of_the_cations": 0.291, "barriers_ev": {"electrons": 1.938, "holes": 0.285}, "r2scan_gap_at_one_k_point_ev": 1.424, "largest_force_left_ev_angstrom": 0.101, "structure_from_learned_potential": {"lattice_angstrom": [[9.567, 5.524, 0.0], [-9.567, 5.524, 0.0], [0.0, 0.0, 46.93]], "sites_fractional": [["Ga", 0.9972, 0.4961, 0.5947], ["Ga", 0.166, 0.8343, 0.5969], ["Ga", 0.9967, 0.9984, 0.597], ["Ga", 0.1686, 0.3406, 0.5972], ["Ga", 0.3341, 0.665, 0.5992], ["Ga", 0.3356, 0.1678, 0.5975], ["Ga", 0.5045, 0.4994, 0.5968], ["Ga", 0.6656, 0.8313, 0.5974], ["Ga", 0.5007, 0.9977, 0.5984], ["Ga", 0.6667, 0.3299, 0.5978], ["Ga", 0.8338, 0.663, 0.5985], ["Ga", 0.8309, 0.1658, 0.5986], ["N", 0.1684, 0.6671, 0.5851], ["N", 0.3341, 0.9999, 0.5844], ["N", 0.1666, 0.1681, 0.586], ["N", 0.3398, 0.5032, 0.5841], ["N", 0.4991, 0.8311, 0.5844], ["N", 0.5, 0.332, 0.5836], ["N", 0.6698, 0.6674, 0.5843], ["N", 0.8308, 0.9984, 0.5842], ["N", 0.6647, 0.1634, 0.5837], ["N", 0.8301, 0.4987, 0.583], ["N", 0.9984, 0.8319, 0.5841], ["N", 0.9979, 0.3288, 0.5828], ["Ga", 0.1676, 0.667, 0.5426], ["Ga", 0.3341, 0.0002, 0.5426], ["Ga", 0.167, 0.1672, 0.5429], ["Ga", 0.3346, 0.501, 0.5425], ["Ga", 0.4998, 0.8331, 0.5427], ["Ga", 0.5005, 0.3333, 0.5422], ["Ga", 0.6675, 0.667, 0.5425], ["Ga", 0.8326, 0.0001, 0.5425], ["Ga", 0.6667, 0.1663, 0.5425], ["Ga", 0.8321, 0.4998, 0.542], ["Ga", 0.9993, 0.8326, 0.5424], ["Ga", 0.9991, 0.3318, 0.5419], ["N", 0.0, 0.5, 0.5289], ["N", 0.1667, 0.8333, 0.5289], ["N", 0.0, 0.0, 0.5289], ["N", 0.1667, 0.3333, 0.5289], ["N", 0.3333, 0.6667, 0.5289], ["N", 0.3333, 0.1667, 0.5289], ["N", 0.5, 0.5, 0.5289], ["N", 0.6667, 0.8333, 0.5289], ["N", 0.5, 0.0, 0.5289], ["N", 0.6667, 0.3333, 0.5289], ["N", 0.8333, 0.6667, 0.5289], ["N", 0.8333, 0.1667, 0.5289], ["Ga", 0.0, 0.5, 0.4872], ["Ga", 0.1667, 0.8333, 0.4872], ["Ga", 0.0, 0.0, 0.4872], ["Ga", 0.1667, 0.3333, 0.4872], ["Ga", 0.3333, 0.6667, 0.4872], ["Ga", 0.3333, 0.1667, 0.4872], ["Ga", 0.5, 0.5, 0.4872], ["Ga", 0.6667, 0.8333, 0.4872], ["Ga", 0.5, 0.0, 0.4872], ["Ga", 0.6667, 0.3333, 0.4872], ["Ga", 0.8333, 0.6667, 0.4872], ["Ga", 0.8333, 0.1667, 0.4872], ["N", 0.1667, 0.6667, 0.4735], ["N", 0.3333, 1.0, 0.4735], ["N", 0.1667, 0.1667, 0.4735], ["N", 0.3333, 0.5, 0.4735], ["N", 0.5, 0.8333, 0.4735], ["N", 0.5, 0.3333, 0.4735], ["N", 0.6667, 0.6667, 0.4735], ["N", 0.8333, 1.0, 0.4735], ["N", 0.6667, 0.1667, 0.4735], ["N", 0.8333, 0.5, 0.4735], ["N", 0.0, 0.8333, 0.4735], ["N", 1.0, 0.3333, 0.4735], ["Ga", 0.1667, 0.6667, 0.4318], ["Ga", 0.3333, 1.0, 0.4318], ["Ga", 0.1667, 0.1667, 0.4318], ["Ga", 0.3333, 0.5, 0.4318], ["Ga", 0.5, 0.8333, 0.4318], ["Ga", 0.5, 0.3333, 0.4318], ["Ga", 0.6667, 0.6667, 0.4318], ["Ga", 0.8333, 1.0, 0.4318], ["Ga", 0.6667, 0.1667, 0.4318], ["Ga", 0.8333, 0.5, 0.4318], ["Ga", 0.0, 0.8333, 0.4318], ["Ga", 1.0, 0.3333, 0.4318], ["N", 0.0, 0.5, 0.4182], ["N", 0.1667, 0.8333, 0.4182], ["N", 0.0, 0.0, 0.4182], ["N", 0.1667, 0.3333, 0.4182], ["N", 0.3333, 0.6667, 0.4182], ["N", 0.3333, 0.1667, 0.4182], ["N", 0.5, 0.5, 0.4182], ["N", 0.6667, 0.8333, 0.4182], ["N", 0.5, 0.0, 0.4182], ["N", 0.6667, 0.3333, 0.4182], ["N", 0.8333, 0.6667, 0.4182], ["N", 0.8333, 0.1667, 0.4182], ["Ga", 0.0, 0.5, 0.3765], ["Ga", 0.1667, 0.8333, 0.3765], ["Ga", 0.0, 0.0, 0.3765], ["Ga", 0.1667, 0.3333, 0.3765], ["Ga", 0.3333, 0.6667, 0.3765], ["Ga", 0.3333, 0.1667, 0.3765], ["Ga", 0.5, 0.5, 0.3765], ["Ga", 0.6667, 0.8333, 0.3765], ["Ga", 0.5, 0.0, 0.3765], ["Ga", 0.6667, 0.3333, 0.3765], ["Ga", 0.8333, 0.6667, 0.3765], ["Ga", 0.8333, 0.1667, 0.3765], ["N", 0.1667, 0.6667, 0.3629], ["N", 0.3333, 1.0, 0.3629], ["N", 0.1667, 0.1667, 0.3629], ["N", 0.3333, 0.5, 0.3629], ["N", 0.5, 0.8333, 0.3629], ["N", 0.5, 0.3333, 0.3629], ["N", 0.6667, 0.6667, 0.3629], ["N", 0.8333, 1.0, 0.3629], ["N", 0.6667, 0.1667, 0.3629], ["N", 0.8333, 0.5, 0.3629], ["N", 0.0, 0.8333, 0.3629], ["N", 1.0, 0.3333, 0.3629], ["H", 0.3333, 1.0, 0.3411], ["H", 0.1667, 0.1667, 0.3411], ["H", 0.3333, 0.5, 0.3411], ["H", 0.5, 0.8333, 0.3411], ["H", 0.6667, 0.6667, 0.3411], ["H", 0.6667, 0.1667, 0.3411], ["H", 0.8333, 0.5, 0.3411], ["H", 0.0, 0.8333, 0.3411], ["H", 1.0, 0.3333, 0.3411], ["Ga", 0.0065, 0.5043, 0.997], ["Ga", 0.1734, 0.8382, 0.0001], ["Ga", 0.0043, 0.0021, 0.0001], ["Ga", 0.1727, 0.3365, 0.0011], ["Ga", 0.3364, 0.6719, 0.0031], ["Ga", 0.3362, 0.1726, 0.0024], ["Ga", 0.5063, 0.5075, 0.9975], ["Ga", 0.6664, 0.8347, 0.0027], ["Ga", 0.5026, 0.0052, 0.0001], ["Ga", 0.6697, 0.3342, 0.0006], ["Ga", 0.8317, 0.6682, 0.9957], ["Ga", 0.8366, 0.1655, 0.999], ["N", 0.1665, 0.6689, 0.0138], ["N", 0.3365, 0.0043, 0.0144], ["N", 0.1684, 0.1698, 0.0151], ["N", 0.3394, 0.5037, 0.014], ["N", 0.5019, 0.84, 0.0145], ["N", 0.5053, 0.3405, 0.0132], ["N", 0.6696, 0.6685, 0.0139], ["N", 0.8358, 0.0021, 0.0144], ["N", 0.6724, 0.1693, 0.0133], ["N", 0.8387, 0.5036, 0.0115], ["N", 0.0013, 0.8312, 0.0122], ["N", 0.0023, 0.3356, 0.0118], ["Ga", 0.1655, 0.6665, 0.0554], ["Ga", 0.3335, 1.0, 0.0557], ["Ga", 0.1664, 0.1667, 0.056], ["Ga", 0.3349, 0.5, 0.0554], ["Ga", 0.5006, 0.8348, 0.056], ["Ga", 0.5011, 0.3353, 0.0551], ["Ga", 0.6672, 0.6659, 0.0551], ["Ga", 0.8343, 0.0009, 0.0556], ["Ga", 0.6678, 0.167, 0.0552], ["Ga", 0.835, 0.5018, 0.0541], ["Ga", 0.9994, 0.8321, 0.0544], ["Ga", 0.0, 0.3339, 0.0545], ["N", 0.0, 0.5, 0.069], ["N", 0.1667, 0.8333, 0.069], ["N", 0.0, 0.0, 0.069], ["N", 0.1667, 0.3333, 0.069], ["N", 0.3333, 0.6667, 0.069], ["N", 0.3333, 0.1667, 0.069], ["N", 0.5, 0.5, 0.069], ["N", 0.6667, 0.8333, 0.069], ["N", 0.5, 0.0, 0.069], ["N", 0.6667, 0.3333, 0.069], ["N", 0.8333, 0.6667, 0.069], ["N", 0.8333, 0.1667, 0.069], ["Ga", 0.0, 0.5, 0.1107], ["Ga", 0.1667, 0.8333, 0.1107], ["Ga", 0.0, 0.0, 0.1107], ["Ga", 0.1667, 0.3333, 0.1107], ["Ga", 0.3333, 0.6667, 0.1107], ["Ga", 0.3333, 0.1667, 0.1107], ["Ga", 0.5, 0.5, 0.1107], ["Ga", 0.6667, 0.8333, 0.1107], ["Ga", 0.5, 0.0, 0.1107], ["Ga", 0.6667, 0.3333, 0.1107], ["Ga", 0.8333, 0.6667, 0.1107], ["Ga", 0.8333, 0.1667, 0.1107], ["N", 0.1667, 0.6667, 0.1243], ["N", 0.3333, 1.0, 0.1243], ["N", 0.1667, 0.1667, 0.1243], ["N", 0.3333, 0.5, 0.1243], ["N", 0.5, 0.8333, 0.1243], ["N", 0.5, 0.3333, 0.1243], ["N", 0.6667, 0.6667, 0.1243], ["N", 0.8333, 1.0, 0.1243], ["N", 0.6667, 0.1667, 0.1243], ["N", 0.8333, 0.5, 0.1243], ["N", 0.0, 0.8333, 0.1243], ["N", 1.0, 0.3333, 0.1243], ["Ga", 0.1667, 0.6667, 0.166], ["Ga", 0.3333, 1.0, 0.166], ["Ga", 0.1667, 0.1667, 0.166], ["Ga", 0.3333, 0.5, 0.166], ["Ga", 0.5, 0.8333, 0.166], ["Ga", 0.5, 0.3333, 0.166], ["Ga", 0.6667, 0.6667, 0.166], ["Ga", 0.8333, 1.0, 0.166], ["Ga", 0.6667, 0.1667, 0.166], ["Ga", 0.8333, 0.5, 0.166], ["Ga", 0.0, 0.8333, 0.166], ["Ga", 1.0, 0.3333, 0.166], ["N", 0.0, 0.5, 0.1797], ["N", 0.1667, 0.8333, 0.1797], ["N", 0.0, 0.0, 0.1797], ["N", 0.1667, 0.3333, 0.1797], ["N", 0.3333, 0.6667, 0.1797], ["N", 0.3333, 0.1667, 0.1797], ["N", 0.5, 0.5, 0.1797], ["N", 0.6667, 0.8333, 0.1797], ["N", 0.5, 0.0, 0.1797], ["N", 0.6667, 0.3333, 0.1797], ["N", 0.8333, 0.6667, 0.1797], ["N", 0.8333, 0.1667, 0.1797], ["Ga", 0.0, 0.5, 0.2214], ["Ga", 0.1667, 0.8333, 0.2214], ["Ga", 0.0, 0.0, 0.2214], ["Ga", 0.1667, 0.3333, 0.2214], ["Ga", 0.3333, 0.6667, 0.2214], ["Ga", 0.3333, 0.1667, 0.2214], ["Ga", 0.5, 0.5, 0.2214], ["Ga", 0.6667, 0.8333, 0.2214], ["Ga", 0.5, 0.0, 0.2214], ["Ga", 0.6667, 0.3333, 0.2214], ["Ga", 0.8333, 0.6667, 0.2214], ["Ga", 0.8333, 0.1667, 0.2214], ["N", 0.1667, 0.6667, 0.235], ["N", 0.3333, 1.0, 0.235], ["N", 0.1667, 0.1667, 0.235], ["N", 0.3333, 0.5, 0.235], ["N", 0.5, 0.8333, 0.235], ["N", 0.5, 0.3333, 0.235], ["N", 0.6667, 0.6667, 0.235], ["N", 0.8333, 1.0, 0.235], ["N", 0.6667, 0.1667, 0.235], ["N", 0.8333, 0.5, 0.235], ["N", 0.0, 0.8333, 0.235], ["N", 1.0, 0.3333, 0.235], ["H", 0.3333, 1.0, 0.2567], ["H", 0.1667, 0.1667, 0.2567], ["H", 0.3333, 0.5, 0.2567], ["H", 0.5, 0.8333, 0.2567], ["H", 0.6667, 0.6667, 0.2567], ["H", 0.6667, 0.1667, 0.2567], ["H", 0.8333, 0.5, 0.2567], ["H", 0.0, 0.8333, 0.2567], ["H", 1.0, 0.3333, 0.2567], ["O", 0.8276, 0.1435, 0.9579], ["Al", 0.5123, 0.333, 0.6525], ["O", 0.005, 0.5733, 0.738], ["Al", 0.6838, 0.7073, 0.7594], ["O", 0.0013, 0.8579, 0.6884], ["Al", 0.4584, 0.8393, 0.7803], ["O", 0.5239, 0.8329, 0.693], ["Al", 0.8133, 0.0293, 0.7552], ["O", 0.4761, 0.3099, 0.869], ["O", 0.3715, 0.7814, 0.8742], ["O", 0.7472, 0.8664, 0.7385], ["Al", 0.8414, 0.8341, 0.7092], ["Al", 0.2681, 0.4115, 0.8295], ["N", 0.8497, 0.4269, 0.6865], ["Al", 0.6698, 0.6609, 0.6526], ["Al", 0.6296, 0.1779, 0.9389], ["Al", 0.111, 0.4938, 0.8552], ["O", 0.427, 0.2224, 0.7544], ["O", 0.3168, 0.1626, 0.9633], ["Al", 0.3451, 0.2057, 0.8432], ["O", 0.124, 0.4299, 0.8213], ["N", 0.5725, 0.1046, 0.8587], ["Al", 0.5065, 0.8331, 0.6542], ["O", 0.967, 0.9721, 0.6369], ["Al", 0.6791, 0.3153, 0.7018], ["Al", 0.5223, 0.6601, 0.706], ["N", 0.6646, 0.3229, 0.6386], ["Al", 0.0119, 0.4778, 0.7056], ["Al", 0.0628, 0.3049, 0.7541], ["O", 0.0024, 0.4299, 0.8848], ["O", 0.3292, 0.6605, 0.9641], ["O", 0.8029, 0.8632, 0.9201], ["Al", 0.5291, 0.1099, 0.8191], ["N", 0.6613, 0.2156, 0.7932], ["O", 0.1772, 0.1513, 0.7066], ["Sm", 0.2978, 0.003, 0.7712], ["N", 0.7997, 0.6529, 0.955], ["O", 0.0379, 0.2316, 0.671], ["O", 0.2884, 0.0509, 0.8642], ["O", 0.2847, 0.5134, 0.8608], ["Al", 0.333, 0.0298, 0.9442], ["O", 0.1943, 0.0327, 0.9205], ["Al", 0.6139, 0.1504, 0.7572], ["O", 0.6736, 0.4468, 0.908], ["O", 0.6432, 0.8024, 0.6383], ["O", 0.4162, 0.1842, 0.8125], ["O", 0.1643, 0.8751, 0.6363], ["Sm", 0.8668, 0.671, 0.8173], ["Al", 0.4823, 0.8968, 0.8477], ["Al", 0.0229, 0.1702, 0.7068], ["O", 0.9898, 0.1239, 0.7455], ["O", 0.2023, 0.3446, 0.9612], ["Al", 0.7285, 0.9006, 0.8123], ["O", 0.8751, 0.0019, 0.6927], ["Al", 0.8352, 0.234, 0.8026], ["O", 0.9632, 0.4729, 0.6328], ["Sm", 0.1056, 0.5836, 0.794], ["O", 0.7334, 0.5452, 0.855], ["Al", 0.1943, 0.6686, 0.942], ["O", 0.5392, 0.3402, 0.6896], ["O", 0.6063, 0.8113, 0.7845], ["Al", 0.3897, 0.6327, 0.8875], ["O", 0.6215, 0.135, 0.6903], ["O", 0.1472, 0.9038, 0.7369], ["O", 0.6732, 0.845, 0.9632], ["O", 0.6918, 0.6147, 0.789], ["Al", 0.5633, 0.9844, 0.7148], ["O", 0.4707, 0.1203, 0.9172], ["O", 0.0421, 0.5156, 0.957], ["O", 0.8515, 0.7243, 0.7388], ["N", 0.5586, 0.6338, 0.893], ["Al", 0.4596, 0.1414, 0.8814], ["O", 0.3081, 0.9959, 0.6868], ["N", 0.9593, 0.3518, 0.7757], ["O", 0.1074, 0.2202, 0.9151], ["Al", 0.3361, 0.004, 0.6514], ["O", 0.8416, 0.2519, 0.8404], ["Al", 0.9954, 0.8345, 0.6514], ["O", 0.4984, 0.0383, 0.9614], ["Sm", 0.9944, 0.3312, 0.9265], ["O", 0.1247, 0.5147, 0.6766], ["Al", 0.0109, 0.74, 0.7492], ["O", 0.1285, 0.7234, 0.9128], ["Al", 0.0064, 0.3579, 0.6531], ["Al", 0.8346, 0.9861, 0.949], ["Al", 0.6625, 0.1576, 0.6522], ["Al", 0.6595, 0.4744, 0.9445], ["O", 0.1711, 0.4082, 0.6329], ["Al", 0.8315, 0.486, 0.6516], ["Al", 0.2763, 0.526, 0.6615], ["O", 0.2428, 0.3824, 0.7547], ["Sm", 0.9998, 0.8241, 0.9308], ["Al", 0.6657, 0.7086, 0.9403], ["N", 0.4619, 0.9635, 0.75], ["O", 0.2725, 0.5629, 0.9178], ["Sm", 0.7658, 0.8224, 0.8728], ["O", 0.3587, 0.6836, 0.6394], ["N", 0.8377, 0.6621, 0.6405], ["N", 0.6505, 0.9101, 0.8455], ["N", 0.5163, 0.5827, 0.7424], ["Al", 0.3786, 0.5349, 0.7703], ["O", 0.3668, 0.1739, 0.6377], ["O", 0.0249, 0.3343, 0.7191], ["Al", 0.7513, 0.0908, 0.8595], ["O", 0.7003, 0.3278, 0.74], ["Sm", 0.17, 0.8085, 0.8717], ["O", 0.6616, 0.3287, 0.9602], ["O", 0.9918, 0.8512, 0.8806], ["O", 0.0733, 0.6269, 0.8419], ["O", 0.5378, 0.4956, 0.6367], ["Al", 0.5935, 0.4933, 0.8808], ["Al", 0.9067, 0.07, 0.6575], ["N", 0.8262, 0.1639, 0.6392], ["N", 0.3925, 0.5139, 0.6858], ["Sm", 0.7895, 0.378, 0.8751], ["Sm", 0.3725, 0.3492, 0.7186], ["O", 0.718, 0.0935, 0.7374], ["O", 0.2083, 0.846, 0.9598], ["O", 0.8194, 0.0646, 0.7931], ["O", 0.8565, 0.5121, 0.789], ["N", 0.4964, 0.9893, 0.6399], ["O", 0.8796, 0.0644, 0.8766], ["O", 0.6907, 0.7065, 0.6891], ["O", 0.3218, 0.6592, 0.7766], ["O", 0.2113, 0.2408, 0.8429], ["Sm", 0.0877, 0.0903, 0.8802], ["Al", 0.3396, 0.5145, 0.9483], ["Sm", 0.5657, 0.383, 0.7852], ["Al", 0.1677, 0.9868, 0.7042], ["N", 0.0038, 0.0122, 0.9605], ["Al", 0.1664, 0.1587, 0.9448], ["O", 0.0792, 0.7755, 0.785], ["O", 0.7625, 0.2417, 0.9122], ["N", 0.5136, 0.5272, 0.9549], ["Al", 0.863, 0.4261, 0.7588], ["N", 0.4166, 0.9179, 0.8119], ["O", 0.3978, 0.4569, 0.8034], ["O", 0.844, 0.8494, 0.8258]]}, "structure_after_r2scan": {"lattice_angstrom": [[9.567, 5.524, 0.0], [-9.567, 5.524, 0.0], [0.0, 0.0, 46.93]], "sites_fractional": [["Ga", 0.9966, 0.4959, 0.5947], ["Ga", 0.1645, 0.8338, 0.597], ["Ga", 0.9956, 0.9983, 0.5972], ["Ga", 0.167, 0.3408, 0.5977], ["Ga", 0.3329, 0.6647, 0.5992], ["Ga", 0.3344, 0.1672, 0.5976], ["Ga", 0.5031, 0.4984, 0.5966], ["Ga", 0.6641, 0.8303, 0.5976], ["Ga", 0.499, 0.9965, 0.5984], ["Ga", 0.6659, 0.329, 0.5976], ["Ga", 0.8321, 0.6621, 0.5987], ["Ga", 0.8299, 0.1651, 0.5987], ["N", 0.1677, 0.6672, 0.585], ["N", 0.3326, 0.9994, 0.5843], ["N", 0.1657, 0.1684, 0.5861], ["N", 0.3383, 0.5026, 0.5842], ["N", 0.4982, 0.8304, 0.5843], ["N", 0.4989, 0.3312, 0.5835], ["N", 0.6684, 0.6668, 0.5842], ["N", 0.8296, 0.9974, 0.5842], ["N", 0.6634, 0.1623, 0.5835], ["N", 0.8295, 0.4986, 0.5829], ["N", 0.9972, 0.8318, 0.5841], ["N", 0.997, 0.3287, 0.5828], ["Ga", 0.1676, 0.6672, 0.5427], ["Ga", 0.3341, 0.0003, 0.5426], ["Ga", 0.1667, 0.1674, 0.5431], ["Ga", 0.3343, 0.5009, 0.5426], ["Ga", 0.4998, 0.8332, 0.5428], ["Ga", 0.5003, 0.3331, 0.5423], ["Ga", 0.6675, 0.6671, 0.5426], ["Ga", 0.8324, 0.0, 0.5427], ["Ga", 0.6665, 0.1662, 0.5426], ["Ga", 0.832, 0.4999, 0.5421], ["Ga", 0.9991, 0.8326, 0.5425], ["Ga", 0.9991, 0.3318, 0.542], ["N", 0.0, 0.5, 0.5289], ["N", 0.1667, 0.8333, 0.5289], ["N", 0.0, 0.0, 0.5289], ["N", 0.1667, 0.3333, 0.5289], ["N", 0.3333, 0.6667, 0.5289], ["N", 0.3333, 0.1667, 0.5289], ["N", 0.5, 0.5, 0.5289], ["N", 0.6667, 0.8333, 0.5289], ["N", 0.5, 0.0, 0.5289], ["N", 0.6667, 0.3333, 0.5289], ["N", 0.8333, 0.6667, 0.5289], ["N", 0.8333, 0.1667, 0.5289], ["Ga", 0.0, 0.5, 0.4872], ["Ga", 0.1667, 0.8333, 0.4872], ["Ga", 0.0, 0.0, 0.4872], ["Ga", 0.1667, 0.3333, 0.4872], ["Ga", 0.3333, 0.6667, 0.4872], ["Ga", 0.3333, 0.1667, 0.4872], ["Ga", 0.5, 0.5, 0.4872], ["Ga", 0.6667, 0.8333, 0.4872], ["Ga", 0.5, 0.0, 0.4872], ["Ga", 0.6667, 0.3333, 0.4872], ["Ga", 0.8333, 0.6667, 0.4872], ["Ga", 0.8333, 0.1667, 0.4872], ["N", 0.1667, 0.6667, 0.4735], ["N", 0.3333, 1.0, 0.4735], ["N", 0.1667, 0.1667, 0.4735], ["N", 0.3333, 0.5, 0.4735], ["N", 0.5, 0.8333, 0.4735], ["N", 0.5, 0.3333, 0.4735], ["N", 0.6667, 0.6667, 0.4735], ["N", 0.8333, 1.0, 0.4735], ["N", 0.6667, 0.1667, 0.4735], ["N", 0.8333, 0.5, 0.4735], ["N", 0.0, 0.8333, 0.4735], ["N", 1.0, 0.3333, 0.4735], ["Ga", 0.1667, 0.6667, 0.4318], ["Ga", 0.3333, 1.0, 0.4318], ["Ga", 0.1667, 0.1667, 0.4318], ["Ga", 0.3333, 0.5, 0.4318], ["Ga", 0.5, 0.8333, 0.4318], ["Ga", 0.5, 0.3333, 0.4318], ["Ga", 0.6667, 0.6667, 0.4318], ["Ga", 0.8333, 1.0, 0.4318], ["Ga", 0.6667, 0.1667, 0.4318], ["Ga", 0.8333, 0.5, 0.4318], ["Ga", 0.0, 0.8333, 0.4318], ["Ga", 1.0, 0.3333, 0.4318], ["N", 0.0, 0.5, 0.4182], ["N", 0.1667, 0.8333, 0.4182], ["N", 0.0, 0.0, 0.4182], ["N", 0.1667, 0.3333, 0.4182], ["N", 0.3333, 0.6667, 0.4182], ["N", 0.3333, 0.1667, 0.4182], ["N", 0.5, 0.5, 0.4182], ["N", 0.6667, 0.8333, 0.4182], ["N", 0.5, 0.0, 0.4182], ["N", 0.6667, 0.3333, 0.4182], ["N", 0.8333, 0.6667, 0.4182], ["N", 0.8333, 0.1667, 0.4182], ["Ga", 0.0, 0.5, 0.3765], ["Ga", 0.1667, 0.8333, 0.3765], ["Ga", 0.0, 0.0, 0.3765], ["Ga", 0.1667, 0.3333, 0.3765], ["Ga", 0.3333, 0.6667, 0.3765], ["Ga", 0.3333, 0.1667, 0.3765], ["Ga", 0.5, 0.5, 0.3765], ["Ga", 0.6667, 0.8333, 0.3765], ["Ga", 0.5, 0.0, 0.3765], ["Ga", 0.6667, 0.3333, 0.3765], ["Ga", 0.8333, 0.6667, 0.3765], ["Ga", 0.8333, 0.1667, 0.3765], ["N", 0.1667, 0.6667, 0.3629], ["N", 0.3333, 1.0, 0.3629], ["N", 0.1667, 0.1667, 0.3629], ["N", 0.3333, 0.5, 0.3629], ["N", 0.5, 0.8333, 0.3629], ["N", 0.5, 0.3333, 0.3629], ["N", 0.6667, 0.6667, 0.3629], ["N", 0.8333, 1.0, 0.3629], ["N", 0.6667, 0.1667, 0.3629], ["N", 0.8333, 0.5, 0.3629], ["N", 0.0, 0.8333, 0.3629], ["N", 1.0, 0.3333, 0.3629], ["H", 0.3333, 1.0, 0.3411], ["H", 0.1667, 0.1667, 0.3411], ["H", 0.3333, 0.5, 0.3411], ["H", 0.5, 0.8333, 0.3411], ["H", 0.6667, 0.6667, 0.3411], ["H", 0.6667, 0.1667, 0.3411], ["H", 0.8333, 0.5, 0.3411], ["H", 0.0, 0.8333, 0.3411], ["H", 1.0, 0.3333, 0.3411], ["Ga", 0.0042, 0.5022, 0.9977], ["Ga", 0.1721, 0.8357, 0.0004], ["Ga", 0.0021, 0.0012, 0.9998], ["Ga", 0.1697, 0.3335, 0.0013], ["Ga", 0.3345, 0.669, 0.0032], ["Ga", 0.3344, 0.1699, 0.0026], ["Ga", 0.5032, 0.5043, 0.998], ["Ga", 0.6631, 0.8309, 0.0027], ["Ga", 0.5001, 0.0025, 0.0003], ["Ga", 0.668, 0.3316, 0.0011], ["Ga", 0.8272, 0.6645, 0.9963], ["Ga", 0.8321, 0.1617, 0.9991], ["N", 0.1654, 0.6669, 0.0142], ["N", 0.3349, 0.0022, 0.0147], ["N", 0.1667, 0.1675, 0.0151], ["N", 0.3365, 0.5009, 0.0143], ["N", 0.4997, 0.8375, 0.0146], ["N", 0.5034, 0.3377, 0.0136], ["N", 0.6663, 0.666, 0.0144], ["N", 0.833, 0.9991, 0.0143], ["N", 0.6698, 0.1666, 0.0137], ["N", 0.8367, 0.5012, 0.012], ["N", 0.9997, 0.83, 0.012], ["N", 0.999, 0.3321, 0.0119], ["Ga", 0.1655, 0.6664, 0.0555], ["Ga", 0.3333, 0.9998, 0.0558], ["Ga", 0.1661, 0.1664, 0.0559], ["Ga", 0.3346, 0.4997, 0.0555], ["Ga", 0.5003, 0.8345, 0.0559], ["Ga", 0.5007, 0.3349, 0.0552], ["Ga", 0.6669, 0.6657, 0.0553], ["Ga", 0.8338, 0.0005, 0.0554], ["Ga", 0.6674, 0.1666, 0.0553], ["Ga", 0.8347, 0.5014, 0.0542], ["Ga", 0.9992, 0.8321, 0.0542], ["Ga", 0.9994, 0.3333, 0.0545], ["N", 0.0, 0.5, 0.069], ["N", 0.1667, 0.8333, 0.069], ["N", 0.0, 0.0, 0.069], ["N", 0.1667, 0.3333, 0.069], ["N", 0.3333, 0.6667, 0.069], ["N", 0.3333, 0.1667, 0.069], ["N", 0.5, 0.5, 0.069], ["N", 0.6667, 0.8333, 0.069], ["N", 0.5, 0.0, 0.069], ["N", 0.6667, 0.3333, 0.069], ["N", 0.8333, 0.6667, 0.069], ["N", 0.8333, 0.1667, 0.069], ["Ga", 0.0, 0.5, 0.1107], ["Ga", 0.1667, 0.8333, 0.1107], ["Ga", 0.0, 0.0, 0.1107], ["Ga", 0.1667, 0.3333, 0.1107], ["Ga", 0.3333, 0.6667, 0.1107], ["Ga", 0.3333, 0.1667, 0.1107], ["Ga", 0.5, 0.5, 0.1107], ["Ga", 0.6667, 0.8333, 0.1107], ["Ga", 0.5, 0.0, 0.1107], ["Ga", 0.6667, 0.3333, 0.1107], ["Ga", 0.8333, 0.6667, 0.1107], ["Ga", 0.8333, 0.1667, 0.1107], ["N", 0.1667, 0.6667, 0.1243], ["N", 0.3333, 1.0, 0.1243], ["N", 0.1667, 0.1667, 0.1243], ["N", 0.3333, 0.5, 0.1243], ["N", 0.5, 0.8333, 0.1243], ["N", 0.5, 0.3333, 0.1243], ["N", 0.6667, 0.6667, 0.1243], ["N", 0.8333, 1.0, 0.1243], ["N", 0.6667, 0.1667, 0.1243], ["N", 0.8333, 0.5, 0.1243], ["N", 0.0, 0.8333, 0.1243], ["N", 1.0, 0.3333, 0.1243], ["Ga", 0.1667, 0.6667, 0.166], ["Ga", 0.3333, 1.0, 0.166], ["Ga", 0.1667, 0.1667, 0.166], ["Ga", 0.3333, 0.5, 0.166], ["Ga", 0.5, 0.8333, 0.166], ["Ga", 0.5, 0.3333, 0.166], ["Ga", 0.6667, 0.6667, 0.166], ["Ga", 0.8333, 1.0, 0.166], ["Ga", 0.6667, 0.1667, 0.166], ["Ga", 0.8333, 0.5, 0.166], ["Ga", 0.0, 0.8333, 0.166], ["Ga", 1.0, 0.3333, 0.166], ["N", 0.0, 0.5, 0.1797], ["N", 0.1667, 0.8333, 0.1797], ["N", 0.0, 0.0, 0.1797], ["N", 0.1667, 0.3333, 0.1797], ["N", 0.3333, 0.6667, 0.1797], ["N", 0.3333, 0.1667, 0.1797], ["N", 0.5, 0.5, 0.1797], ["N", 0.6667, 0.8333, 0.1797], ["N", 0.5, 0.0, 0.1797], ["N", 0.6667, 0.3333, 0.1797], ["N", 0.8333, 0.6667, 0.1797], ["N", 0.8333, 0.1667, 0.1797], ["Ga", 0.0, 0.5, 0.2214], ["Ga", 0.1667, 0.8333, 0.2214], ["Ga", 0.0, 0.0, 0.2214], ["Ga", 0.1667, 0.3333, 0.2214], ["Ga", 0.3333, 0.6667, 0.2214], ["Ga", 0.3333, 0.1667, 0.2214], ["Ga", 0.5, 0.5, 0.2214], ["Ga", 0.6667, 0.8333, 0.2214], ["Ga", 0.5, 0.0, 0.2214], ["Ga", 0.6667, 0.3333, 0.2214], ["Ga", 0.8333, 0.6667, 0.2214], ["Ga", 0.8333, 0.1667, 0.2214], ["N", 0.1667, 0.6667, 0.235], ["N", 0.3333, 1.0, 0.235], ["N", 0.1667, 0.1667, 0.235], ["N", 0.3333, 0.5, 0.235], ["N", 0.5, 0.8333, 0.235], ["N", 0.5, 0.3333, 0.235], ["N", 0.6667, 0.6667, 0.235], ["N", 0.8333, 1.0, 0.235], ["N", 0.6667, 0.1667, 0.235], ["N", 0.8333, 0.5, 0.235], ["N", 0.0, 0.8333, 0.235], ["N", 1.0, 0.3333, 0.235], ["H", 0.3333, 1.0, 0.2567], ["H", 0.1667, 0.1667, 0.2567], ["H", 0.3333, 0.5, 0.2567], ["H", 0.5, 0.8333, 0.2567], ["H", 0.6667, 0.6667, 0.2567], ["H", 0.6667, 0.1667, 0.2567], ["H", 0.8333, 0.5, 0.2567], ["H", 0.0, 0.8333, 0.2567], ["H", 1.0, 0.3333, 0.2567], ["O", 0.8115, 0.1332, 0.9581], ["Al", 0.5125, 0.3318, 0.6519], ["O", 0.0004, 0.5735, 0.7379], ["Al", 0.6809, 0.7152, 0.7597], ["O", 0.9956, 0.8556, 0.6883], ["Al", 0.4591, 0.8403, 0.7801], ["O", 0.5199, 0.831, 0.693], ["Al", 0.8002, 0.03, 0.7545], ["O", 0.4813, 0.3111, 0.8693], ["O", 0.3778, 0.7805, 0.8752], ["O", 0.7365, 0.8679, 0.7369], ["Al", 0.8361, 0.8353, 0.709], ["Al", 0.2733, 0.4145, 0.8296], ["N", 0.8533, 0.4167, 0.685], ["Al", 0.6639, 0.6575, 0.6529], ["Al", 0.6293, 0.1724, 0.9394], ["Al", 0.1104, 0.4891, 0.8548], ["O", 0.448, 0.2116, 0.7534], ["O", 0.3133, 0.1559, 0.9637], ["Al", 0.35, 0.2091, 0.8434], ["O", 0.1264, 0.4263, 0.8213], ["N", 0.5712, 0.1006, 0.8586], ["Al", 0.5033, 0.8307, 0.6543], ["O", 0.9661, 0.9732, 0.637], ["Al", 0.6819, 0.3126, 0.7012], ["Al", 0.5206, 0.66, 0.7063], ["N", 0.6641, 0.3212, 0.638], ["Al", 0.0136, 0.4792, 0.706], ["Al", 0.0603, 0.3032, 0.7552], ["O", 0.0037, 0.4261, 0.8843], ["O", 0.3282, 0.6554, 0.9644], ["O", 0.7971, 0.8557, 0.9207], ["Al", 0.527, 0.1074, 0.8191], ["N", 0.6569, 0.2116, 0.7927], ["O", 0.169, 0.1457, 0.7074], ["Sm", 0.2897, 0.994, 0.7734], ["N", 0.79, 0.6452, 0.9563], ["O", 0.0333, 0.234, 0.6718], ["O", 0.2915, 0.0545, 0.8642], ["O", 0.2861, 0.513, 0.8613], ["Al", 0.3323, 0.0246, 0.9442], ["O", 0.1942, 0.0254, 0.9207], ["Al", 0.5915, 0.1549, 0.7561], ["O", 0.6683, 0.4448, 0.9095], ["O", 0.6388, 0.7992, 0.6381], ["O", 0.417, 0.1846, 0.8126], ["O", 0.1611, 0.8739, 0.6363], ["Sm", 0.8763, 0.684, 0.8182], ["Al", 0.4828, 0.8942, 0.8477], ["Al", 0.0184, 0.1702, 0.7072], ["O", 0.9781, 0.1231, 0.7452], ["O", 0.1969, 0.3399, 0.9617], ["Al", 0.735, 0.907, 0.8118], ["O", 0.8724, 0.0022, 0.6924], ["Al", 0.8295, 0.2311, 0.802], ["O", 0.9633, 0.4752, 0.6326], ["Sm", 0.1094, 0.5843, 0.7932], ["O", 0.7268, 0.5622, 0.8573], ["Al", 0.1932, 0.6632, 0.9427], ["O", 0.5454, 0.3423, 0.6887], ["O", 0.6107, 0.82, 0.784], ["Al", 0.3846, 0.6286, 0.889], ["O", 0.6159, 0.1313, 0.6898], ["O", 0.14, 0.8988, 0.7367], ["O", 0.6659, 0.8363, 0.9634], ["O", 0.6973, 0.6366, 0.7907], ["Al", 0.5573, 0.981, 0.7153], ["O", 0.4701, 0.1155, 0.9174], ["O", 0.0404, 0.5146, 0.9582], ["O", 0.8464, 0.7294, 0.7389], ["N", 0.55, 0.6281, 0.8976], ["Al", 0.461, 0.1398, 0.8816], ["O", 0.3032, 0.9957, 0.6868], ["N", 0.9573, 0.3539, 0.7762], ["O", 0.1252, 0.2252, 0.9143], ["Al", 0.3331, 0.0022, 0.6515], ["O", 0.8402, 0.2482, 0.8398], ["Al", 0.9919, 0.8337, 0.6514], ["O", 0.4951, 0.0331, 0.9618], ["Sm", 0.9958, 0.3253, 0.9263], ["O", 0.1268, 0.5199, 0.677], ["Al", 0.0023, 0.7375, 0.7487], ["O", 0.1292, 0.716, 0.9133], ["Al", 0.0017, 0.3614, 0.6544], ["Al", 0.8252, 0.9781, 0.949], ["Al", 0.6599, 0.1551, 0.6521], ["Al", 0.6522, 0.4672, 0.9459], ["O", 0.1666, 0.4058, 0.6335], ["Al", 0.8299, 0.4844, 0.6513], ["Al", 0.2748, 0.5259, 0.6616], ["O", 0.2403, 0.3742, 0.7571], ["Sm", 0.9932, 0.8131, 0.931], ["Al", 0.654, 0.699, 0.9397], ["N", 0.4535, 0.9542, 0.75], ["O", 0.2636, 0.5546, 0.9185], ["Sm", 0.757, 0.8116, 0.8729], ["O", 0.3559, 0.6827, 0.6391], ["N", 0.8343, 0.6603, 0.6407], ["N", 0.6516, 0.9096, 0.8448], ["N", 0.5157, 0.5813, 0.7428], ["Al", 0.3792, 0.5314, 0.7708], ["O", 0.3657, 0.1727, 0.6376], ["O", 0.0327, 0.3408, 0.7199], ["Al", 0.7482, 0.0899, 0.8598], ["O", 0.7036, 0.3349, 0.7387], ["Sm", 0.1746, 0.8083, 0.8717], ["O", 0.6573, 0.322, 0.961], ["O", 0.9881, 0.8426, 0.8803], ["O", 0.0677, 0.6188, 0.8418], ["O", 0.5364, 0.493, 0.6362], ["Al", 0.5867, 0.4915, 0.8831], ["Al", 0.906, 0.0723, 0.6576], ["N", 0.8234, 0.1622, 0.6391], ["N", 0.3945, 0.5158, 0.6853], ["Sm", 0.7883, 0.3809, 0.8747], ["Sm", 0.3739, 0.3464, 0.7181], ["O", 0.7072, 0.0982, 0.7374], ["O", 0.2082, 0.8412, 0.9605], ["O", 0.8192, 0.0674, 0.7922], ["O", 0.8359, 0.5072, 0.7876], ["N", 0.4929, 0.9871, 0.6398], ["O", 0.8702, 0.0675, 0.8801], ["O", 0.6879, 0.7056, 0.689], ["O", 0.3278, 0.6585, 0.7766], ["O", 0.2169, 0.2444, 0.8424], ["Sm", 0.082, 0.0866, 0.8785], ["Al", 0.3354, 0.5072, 0.9484], ["Sm", 0.5814, 0.3953, 0.7856], ["Al", 0.1612, 0.9824, 0.7043], ["N", 0.9992, 0.0145, 0.9601], ["Al", 0.1671, 0.1528, 0.9442], ["O", 0.0698, 0.7718, 0.7848], ["O", 0.7585, 0.2419, 0.9121], ["N", 0.5068, 0.5176, 0.956], ["Al", 0.8595, 0.4238, 0.7586], ["N", 0.4113, 0.913, 0.8124], ["O", 0.4051, 0.4629, 0.8041], ["O", 0.8624, 0.8729, 0.8258]]}, "definitions": "The barrier for holes is the channel's valence edge less the insulator's, and that for electrons is the insulator's conduction edge less the channel's. By our own rule, the glass's valence edge passes over one filled level for every 20 anions, which in oxides usually puts it 0.2 to 0.7 eV under the highest, and with nitrogen can put it further. Its conduction edge passes over up to as many empty levels that are spread over fewer than ten atoms.", "run_times": ["r²SCAN and HSE06 on the channel's crystal in our DFT code (4 atoms): 11 s on 16 vCPUs (Intel Xeon).", "melt, quench and vibrations of the glass with PET-MAD, 6 runs (118 atoms): 1,243 to 2,029 s each on 4 vCPUs (AMD EPYC, Intel Xeon).", "r²SCAN relaxation of the glass in our DFT code, 6 runs (118 atoms): 107 to 232 s each on 16 vCPUs (AMD EPYC, Intel Xeon).", "levels of the glass in our DFT code, once with HSE06 and twice with dielectric-dependent PBE0, 6 runs (118 atoms): 180 to 576 s each on 16 vCPUs (AMD EPYC, Intel Xeon).", "melt and quench of the insulator on the channel with PET-MAD, 10 runs (306 atoms): 788 to 1,403 s each on 16 vCPUs (AMD EPYC, Intel Xeon).", "r²SCAN relaxation of the stack in our DFT code, 10 runs (396 atoms): 362 to 858 s each on 16 vCPUs (AMD EPYC, Intel Xeon)."]}